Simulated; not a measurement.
{"film": "amorphous InGaZnO₄ of low density (5.24 g/cm³)", "defect": "an oxygen vacancy", "method": "Plane-wave PAW DFT in VASP 6.6.1, with the potentials In_d, Ga_d_GW, Zn, O and H, at 450 eV, in a periodic amorphous cell of about 72 metal atoms, made self-consistent at the one k-point (¼, ¼, ¼). Each run begins with a rough one in PBEsol, which in a charged cell gives a BRMIX warning, as it starts from neutral atoms. Every run is a single point at a structure that r²SCAN relaxed in our DFT code, in a cell that a learned potential had quenched. A defect's structure is a minimum from a search about one site. It needn't be the lowest there, nor its charge the stable one. The cell has one defect for about 100 O, and a uniform background cancels any charge. Its O are matched to the perfect film's by the least movement, which also names any vacant site, and a distance from the defect is from the nearest of that site and its H. r²SCAN and LAK are meta-GGAs, and HSE06 is a screened hybrid. A quadrupole coupling, as NMR sees it, is C_Q = eQV_zz/h, where V_zz is the largest principal value in size of the electric field gradient at the nucleus, with the atoms at rest and no spin. η is that tensor's asymmetry, from 0 to 1, and near 1 the sign of C_Q means little. Q is 2.85783 for ²H, −25.58 for ¹⁷O, 772 for ¹¹⁵In, 107 for ⁷¹Ga and 122 for ⁶⁷Zn, in mb (Pyykkö, Mol. Phys. 116, 1328, 2018), the last good to 8%. The cores are frozen, so their polarisation is left out. The atoms described are any H, any hydroxyl's O, the nearest metal to any H on metal and, where electrons are trapped, the nearby metal or pair of metals whose spheres gain most s electrons in r²SCAN. Beside an H, those must also match the metals that hold the electrons in our DFT code. If that leaves no O or no metal, the most changed one is added, which is that within 4 Å whose 1s level the defect moves most, up or down. In, Ga and Zn count as bonded to O within 2.65, 2.35 and 2.5 Å, and to H within 2.45, 2.2 and 2.25, and H to O within 1.3.", "film's_making": "The film is modelled by 8 cubic, periodic and stoichiometric cells of 168 atoms, with no surface and no hydrogen of their own. A learned potential cooled each from a melt, at 10 K/ps from 1,900 to 700 K, in a swollen box that it then released, which left it less dense, with wider voids. r²SCAN relaxed the cells to zero pressure, though a cube keeps a shear stress of about 1 GPa, and aged them: it put a vacancy (neutral, and +2) or a proton at each O, or a hydride beside each metal atom, relaxed, undid that and relaxed again, and kept any form that was over 0.04 eV lower with no O–O or metal–metal bond. A wider search can still find lower ones. A sputtered or ALD film isn't made so, and its structure may differ.", "known_errors": "Against PySCF's r²SCAN with all electrons in 11 small molecules, the gradients at In, Ga and Zn were on average 10 to 12% too small with the usual potentials, and 2 to 4% with semicore ones, which free the next s and p shells. With either they were about 4% too small at O, and 3% too large at H. In four cells of amorphous InGaZnO₄, semicore potentials raised In's by 10%, Ga's by 9% and Zn's by 4%. No value here is corrected for that. In five defects' cells with the usual potentials, a cutoff of 600 eV or four k-points moved an element's in r²SCAN by under 1% on average. No larger cell was tried, and no second code has repeated a film.", "lab_check": "Against seven measured couplings of Zn, Ga and O in crystalline oxides and hydroxides, r²SCAN's median miss was 20%, which misses our bar of 15%, LAK's 20% and HSE06's 18%. r²SCAN's were 20 to 26% too small at three Ga, 43% at the one Zn, and up to 17% too large at three O. With semicore potentials, which we tried afterwards, its median miss was 18%. We found none at In or H, or in a film.", "series": "Quadrupole couplings: oxygen vacancies in amorphous InGaZnO₄ of low density (5.24 g/cm³)", "cell": {"name": "cell 3, site 79", "atoms_with_no_defect": "In24 Ga24 Zn24 O96", "side_Å": 13.47, "film's_density_g/cm³": 5.24}, "charge": "0", "metals_about_the_vacant_site_in_the_perfect_film": "In3Zn", "atoms_within_4_Å_of_the_defect_or_described_below,_by_their_numbers_in_this_cell,_xyz_in_Å": "the vacant site: 0.00 0.00 0.00; In 1: -0.82 -1.20 0.16; In 11: 1.23 0.05 1.54; O 146: -2.02 0.19 -0.88; O 80: 1.90 1.68 0.23; O 128: 0.45 -2.51 -0.80; Zn 69: 1.76 1.26 -1.71; In 22: -2.01 1.86 0.48; O 154: -0.78 2.87 -0.91; O 153: -0.60 2.57 1.85; In 6: -1.59 1.27 -2.55; O 97: 0.37 1.14 -3.08; O 78: 2.78 -0.49 -1.75; Zn 52: 0.57 3.26 0.49; O 108: 2.71 -1.55 1.32; In 21: 2.52 -2.24 -0.64; O 75: -2.57 -2.28 0.69; O 121: -3.09 0.62 1.73; O 90: 2.00 0.58 3.35; O 96: -0.79 0.08 3.88", "nuclei": [{"nucleus": "¹⁷O of atom 80", "is": "the most changed O within 4 Å", "neighbours_(and_how_many_O_each_metal_has)": "Zn at 1.87 Å (3 O), Zn at 1.98 Å (4 O), Zn at 2.08 Å (4 O), In at 2.20 Å (3 O)", "from_the_defect_Å": 2.55, "in_the_perfect_film": "Zn at 1.88 Å (4 O), Zn at 2.01 Å (4 O), Zn at 2.09 Å (4 O), In at 2.20 Å (5 O)", "moved_from_there_Å": 0.31, "in_the_perfect_film_in_r²SCAN": {"C_Q_MHz": -2.59, "η": 0.72}, "C_Q_MHz": {"r²SCAN": -2.24, "LAK": -2.13, "HSE06": -2.31}, "η": {"r²SCAN": 0.79, "LAK": 0.78, "HSE06": 0.79}}, {"nucleus": "¹¹⁵In of atom 11", "is": "a metal with a share of the trapped electrons", "neighbours": "O at 2.03, 2.19 and 2.20 Å; nearest metal In at 2.77 Å", "from_the_defect_Å": 1.98, "in_the_perfect_film": "O at 2.02, 2.09, 2.20, 2.21 and 2.38 Å; nearest metal Zn at 3.03 Å", "moved_from_there_Å": 0.41, "s_electrons_gained_in_r²SCAN": 0.14, "in_the_perfect_film_in_r²SCAN": {"C_Q_MHz": -371, "η": 0.58}, "C_Q_MHz": {"r²SCAN": -400, "LAK": -406, "HSE06": -425}, "η": {"r²SCAN": 0.16, "LAK": 0.14, "HSE06": 0.15}}, {"nucleus": "¹¹⁵In of atom 1", "is": "a metal with a share of the trapped electrons", "neighbours": "O at 2.07, 2.11 and 2.12 Å; nearest metal In at 2.77 Å", "from_the_defect_Å": 1.46, "in_the_perfect_film": "O at 2.05, 2.12, 2.12, 2.15 and 2.23 Å; nearest metal Zn at 3.22 Å", "moved_from_there_Å": 1.22, "s_electrons_gained_in_r²SCAN": 0.13, "in_the_perfect_film_in_r²SCAN": {"C_Q_MHz": -265, "η": 0.47}, "C_Q_MHz": {"r²SCAN": 248, "LAK": 248, "HSE06": 265}, "η": {"r²SCAN": 0.32, "LAK": 0.37, "HSE06": 0.3}}], "other_atoms_within_4_Å": {"columns": "the atom (and its neighbours), its distance from the defect in Å, C_Q in MHz in the perfect film in r²SCAN, the same here in r²SCAN, LAK and HSE06, and η here in r²SCAN", "rows": ["O 146 (In3) 2.21 3.02 -3.79 -3.43 -3.99 0.69", "O 128 (In2Zn) 2.67 4.84 5.19 4.58 5.47 0.56", "Zn 69 (4 O) 2.76 19.5 27.3 27.7 27.4 0.58", "In 22 (5 O, was 6 O) 2.78 236 279 277 296 0.40", "O 154 (In2Zn2, was InZn2) 3.11 1.90 1.18 1.11 1.22 0.32", "O 153 (InZn2, was In2Zn2) 3.22 -2.21 4.60 4.25 4.77 0.27", "In 6 (5 O, was 4 O) 3.27 221 212 210 223 0.75", "O 97 (In2Zn) 3.30 4.57 4.38 4.04 4.61 0.35", "O 78 (InGaZn) 3.32 4.91 5.37 4.89 5.58 0.31", "Zn 52 (4 O) 3.34 -20.9 -22.6 -22.7 -23.7 0.30", "O 108 (In3) 3.39 5.79 5.57 4.98 5.92 0.49", "In 21 (5 O) 3.44 113 82 81 86 0.90", "O 75 (In2Ga) 3.50 4.84 5.31 4.86 5.60 0.42", "O 121 (In3, was In4) 3.60 2.58 -2.93 -2.75 -3.04 0.95", "O 90 (In2Zn) 3.94 -3.18 4.23 3.76 4.49 0.42", "O 96 (In2Zn) 3.96 -3.58 -4.04 -3.76 -4.31 0.88"]}, "run_times": ["r²SCAN ground state, with core levels and field gradients, in VASP, 2 runs (167 to 168 atoms): 656 to 925 s each on 16 vCPUs (AMD EPYC, Intel Xeon).", "LAK ground state, with core levels and field gradients, in VASP (167 atoms): 912 s on 16 vCPUs (Intel Xeon).", "HSE06 ground state, with core levels and field gradients, in VASP (167 atoms): 2,602 s on 16 vCPUs (AMD EPYC)."]}